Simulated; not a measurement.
{"formula": "Rb2PuI4Br2", "space_group": "C2/m", "property": "electric field gradients and quadrupole couplings", "method": {"name": "r²SCAN+U (U = 1 eV on Pu)", "program": "dft", "known_error": "In our tests on 74 crystals, none a known magnet or with a U, 83 quadrupole couplings lay typically 10% from the measured ones, but small ones can be far off, and in four salts with nearly degenerate d orbitals Fe's Mössbauer splittings were mostly 1.6 to 3 times too large."}, "notes": ["The gradients are for atoms at rest. Vzz is the tensor's principal value of largest size. A coupling is the size of eQVzz/h, for the isotope's tabulated quadrupole moment Q (Stone, IAEA, INDC(NDS)-0833, 2021).", "Spin–orbit coupling is left out, which can move the gradients at and beside Pu and I. In our tests it moved some heavy elements' by next to nothing, and Bi's in Bi₂Se₃ by over half.", "The gradients are those of the magnetic state, whose order, uneven filling of the orbitals or slight distortion can give a site a gradient or an asymmetry that the structure's symmetry forbids. Where it makes a site's atoms differ, the largest is given. An NQR line leaves out the hyperfine field of that order, which would split it.", "The remaining notes are on the crystal's structure and ground state.", "r²SCAN+U can choose the wrong magnetic order, or give one to a crystal that really has none."], "caution": "The crystal's structure or ground state is in some doubt; see the notes after the results.", "structure": {"cell": {"a": 14.059, "b": 8.261, "c": 8.596, "beta": 128.92}, "sites": [["Rb", "4i", 0.2496, 0, 0.7757], ["Pu", "2a", 0, 0, 0], ["I", "8j", 0.0367, 0.2514, 0.2864], ["Br", "4i", 0.2446, 0, 0.1765]], "relaxed_in": "r²SCAN+U (U = 1 eV on Pu)", "starting_structure": "a calculated one from the Alexandria database"}, "values": {"sites": {"Rb": {"Vzz_1e21_V_per_m2": -1.7, "asymmetry": 0.11, "isotope": "87Rb", "quadrupole_coupling_size_MHz": 5.5, "highest_NQR_line_MHz": 2.76}, "Pu": {"Vzz_1e21_V_per_m2": null}, "I": {"Vzz_1e21_V_per_m2": 16.9, "asymmetry": 0.38, "isotope": "127I", "quadrupole_coupling_size_MHz": 281, "highest_NQR_line_MHz": 82.1}, "Br": {"Vzz_1e21_V_per_m2": 8.82, "asymmetry": 0.04, "Vzz_axis": "towards a neighbouring Pu", "isotope": "79Br", "quadrupole_coupling_size_MHz": 65.9, "highest_NQR_line_MHz": 32.9}}}, "ground_state": {"method": "r²SCAN+U", "program": "dft", "energy_above_hull_meV_per_atom": 45, "magnetic_order": "antiferromagnetic"}, "notes_on_the_results": {"notes": ["In 10²¹ V/m², Vzz comes out as −27.0 (asymmetry 0.52) at Pu. That isn't given as a value, since the f shell may be partly filled, and this calculation can't be relied on for which of its orbitals are filled.", "By Löwdin's projections, Br's p orbital along the axis of Vzz holds 1.72 electrons, and the two across it 1.84 each on average. These counts move charge from anions to cations, so they compare only between sites with like neighbours, and to about 0.03 electron. In our tests an imbalance of under 0.2 electron followed the gradient poorly.", "The remaining notes are on the crystal's structure and ground state.", "The ground state's moments on plutonium are the spins alone, without the orbital moments that spin–orbit coupling brings. The real moments on plutonium, and their order, may be quite different, or they may vanish.", "The electrons with a U may settle in several states, and this is the lowest that a search found in this cell."]}, "run_times": {"this_property": ["r²SCAN+U single point with electric field gradients (18 atoms, 64 k-points, spin-polarised): 2.4 min on 16 vCPUs (Intel Xeon).", "r²SCAN+U single point (18 atoms, 64 k-points, spin-polarised): 64 s on 16 vCPUs (AMD EPYC).", "Together these used 56 vCPU-minutes."]}}